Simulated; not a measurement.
{"reaction": "[InCl2(SMe)]2 → 2 InCl2(SMe)", "what": "Splitting the dimer of dichloro(methanethiolato)indium, in the gas", "ligands": {"SMe": "methanethiolato"}, "about": "Each species is calculated as one uncharged molecule in vacuum, in its lowest form found, whatever its form in a real solid, liquid or vapour. Molecules are chosen to fill series, and some have never been made.", "series": ["Splitting the dimer of MCl2(SMe), in the gas", "Splitting the dimer of In(SMe)Z2, in the gas", "Splitting the dimer of InCl2Z, in the gas"], "method": {"program": "The DFT code, in Gaussian basis sets, with all electrons and scalar relativity (X2C).", "structures": "Shapes, conformers and spins were searched with the learned potential OrbMol-v2. The lowest few of each spin were then relaxed in PBE0-D3(BJ), which also gave the harmonic vibrations. That used x2c-TZVPPall on C and H, and the energies' basis on other atoms.", "energies": "Single points on those structures, each with a search for lower electronic states, in x2c-TZVPPall (quadruple zeta from K on) with added diffuse functions, and with no counterpoise correction. Open shells are unrestricted, and so is a singlet where that lowers it. Each species has the spin that is lowest in ωB97M-V, which is the main method. ωB97M(2) is a double hybrid.", "CCSD(T)": "On restricted Hartree–Fock orbitals, in x2c-TZVPPall, plus MP2's change on going to x2c-QZVPPall with added diffuse functions. Hf to Hg instead have cc-pwCVTZ-PP and cc-pwCVQZ-PP, with core potentials. The valence is correlated, with any shells just under it, and the rest is frozen. It isn't extrapolated to a complete basis.", "thermal_terms": "An ideal gas at 1 bar, of rigid rotors with PBE0-D3(BJ)'s unscaled harmonic vibrations. The entropy of modes under about 100 cm⁻¹ is damped by Grimme's formula. Only one conformer counts, so entropies and free energies of floppy molecules are rough. All the methods share these terms, and the spin–orbit shift.", "charges_and_bond_orders": "Intrinsic charges and spin populations come from the DFT code's own form of intrinsic atomic orbitals, and bond orders are Wiberg–Mayer indices in similar orbitals.", "spin_orbit_coupling": "Its shift is that of self-consistent two-component PBE0, in a triple-zeta basis with spin–orbit core potentials on heavy atoms. A light degenerate radical has its first-order lowering instead, and a free F, Cl or Br atom has its hydride's shift plus that lowering (an atom's from the DFT code's built-in PBE atom)."}, "check_against_measurements": "This reaction counts as unchecked, as the check had too few cases like it. On 20 measured enthalpies of splitting dimers (halides of Li, Na, K, Al, Ga, In, Sn and Fe, and Al2Me6), ωB97M-V is off by a mean of 5 kJ/mol (3.1%), and passes the marks that were set beforehand.", "check_of_the_search": "Of 139 random reactions that were searched again, with 2.5 times the effort and other random starts, 0 of 263 species and 2 of 32 saddles came out over 4 kJ/mol lower. The largest fall in a barrier was 41 kJ/mol (13%). The reaction enthalpies moved by a mean of 0.1 kJ/mol (0.04%). That leaves out 1 whose repeat hadn't ended.", "products_less_reactants": {"enthalpy_at_298_K_kJ_per_mol": {"ωB97M-V": 172.5, "PBE0-D3(BJ)": 176.0, "r²SCAN-D4": 173.1, "ωB97M(2)": 177.6, "CCSD(T)": 173.6}, "agreement": "The 5 values agree on its sign. They span 5 kJ/mol, or 3% of ωB97M-V's.", "its_parts_kJ_per_mol": {"ωB97M-V electronic energy": 178.5, "spin–orbit shift": -0.2, "PBE0-D3(BJ) zero-point energy": -4.8, "heating to 298 K": -0.9}, "PBE0-D3(BJ)_entropy_at_298_K_J_per_mol_K": 207, "ωB97M-V_Gibbs_energy_at_1_bar_kJ_per_mol": {"298 K": 111, "500 K": 68, "700 K": 26}, "D3(BJ)_dispersion's_part_of_PBE0's_value_kJ_per_mol": 30.5}, "ceilings_on_the_rate": {"method": "A rough ceiling, as no path was searched: the equilibrium constant, times the rate at which the two products would rejoin if every collision of hard spheres 5 Å across did so, and at most kT/h. A barrier to rejoining, a change of spin or the need to line up makes the real rate lower, perhaps by powers of ten. It's the forward rate alone, in the high-pressure limit, so a small molecule at a reactor's pressure can be far slower, and a surface far faster. The rates aren't checked against measurements, and an error of 10 kJ/mol changes one 8-fold at 300 °C. The methods share their entropies, whose error can be tenfold too, and isn't in the spread.", "200 °C": {"log10_of_the_rate_per_s": {"ωB97M-V": 1.1, "PBE0-D3(BJ)": 0.8, "r²SCAN-D4": 1.1, "ωB97M(2)": 0.6, "CCSD(T)": 1.0}, "spread_across_methods_in_powers_of_ten": 0.6, "in_ωB97M-V": {"set_by": "the products' parting", "ΔH_kJ_per_mol": 170, "log10_of_the_prefactor_of_exp(−ΔH/RT)_per_s": 19.9}}, "300 °C": {"log10_of_the_rate_per_s": {"ωB97M-V": 4.4, "PBE0-D3(BJ)": 4.1, "r²SCAN-D4": 4.4, "ωB97M(2)": 4.0, "CCSD(T)": 4.3}, "spread_across_methods_in_powers_of_ten": 0.5, "in_ωB97M-V": {"set_by": "the products' parting", "ΔH_kJ_per_mol": 168, "log10_of_the_prefactor_of_exp(−ΔH/RT)_per_s": 19.8}}, "400 °C": {"log10_of_the_rate_per_s": {"ωB97M-V": 6.7, "PBE0-D3(BJ)": 6.5, "r²SCAN-D4": 6.7, "ωB97M(2)": 6.4, "CCSD(T)": 6.7}, "spread_across_methods_in_powers_of_ten": 0.4, "in_ωB97M-V": {"set_by": "the products' parting", "ΔH_kJ_per_mol": 167, "log10_of_the_prefactor_of_exp(−ΔH/RT)_per_s": 19.7}}}, "species": [{"species": "[InCl2(SMe)]2", "name": "dichloro(methanethiolato)indium dimer", "formula": "C2H6Cl4In2S2", "spin": "singlet", "starts_relaxed": {"by the learned potential": 64, "by DFT, until clearly higher": 4}, "in_PBE0-D3(BJ)": {"bonds_to_the_centre": [{"ligand": "Cl", "count": 4, "distances_Å": {"In–Cl": 2.324}, "bond_order": 0.86, "relaxed_force_constant_N_per_m": 207, "ligand's_intrinsic_charge_e": -0.38}, {"ligand": "SMe", "count": 2, "binds": "bridging", "distances_Å": {"In–S": [2.54, 2.541]}, "sum_of_those_bonds'_orders": 1.22, "ligand's_intrinsic_charge_e": -0.05}], "angles_degrees": {"Cl–In–Cl": [122], "Cl–In–S": [107, 111], "S–In–S": [94]}, "distance_between_the_centres_Å": 3.464, "bond_order_between_the_centres": 0.05, "centre's_charge_e": {"intrinsic": 0.81, "Bader": 1.52}, "dipole_moment_D": 0.01, "highest_filled_level_eV": -8.34, "orbital_gap_eV": 6.06, "zero_point_energy_kJ_per_mol": 220.7, "entropy_at_298_K_J_per_mol_K": 588, "strongest_harmonic_infrared_bands_[cm⁻¹,km/mol]": [[273, 63], [289, 51], [341, 87], [380, 117], [1459, 58]], "atoms_Å": "In 0.000 0.000 0.000; Cl 0.069 -1.061 2.066; Cl 0.848 -0.984 -1.926; C 1.679 2.545 -1.541; S 0.975 2.343 0.128; H 1.884 3.604 -1.683; H 1.001 2.195 -2.314; H 2.604 1.975 -1.576; In -1.406 3.159 -0.214; Cl -1.475 4.223 -2.279; Cl -2.253 4.142 1.713; C -3.087 0.613 1.322; S -2.381 0.816 -0.346; H -3.292 -0.445 1.463; H -2.409 0.963 2.096; H -4.011 1.184 1.357"}}, {"species": "InCl2(SMe)", "name": "dichloro(methanethiolato)indium", "formula": "CH3Cl2InS", "spin": "singlet", "starts_relaxed": {"by the learned potential": 24, "by DFT, until clearly higher": 3}, "in_PBE0-D3(BJ)": {"bonds_to_the_centre": [{"ligand": "Cl", "count": 1, "distances_Å": {"In–Cl": 2.306}, "bond_order": 0.92, "relaxed_force_constant_N_per_m": 221, "ligand's_intrinsic_charge_e": -0.36}, {"ligand": "Cl", "count": 1, "distances_Å": {"In–Cl": 2.32}, "bond_order": 0.88, "relaxed_force_constant_N_per_m": 207, "ligand's_intrinsic_charge_e": -0.38}, {"ligand": "SMe", "count": 1, "distances_Å": {"In–S": 2.35}, "bond_order": 1.05, "relaxed_force_constant_N_per_m": 203, "ligand's_intrinsic_charge_e": -0.16}], "angles_degrees": {"Cl–In–Cl": [116], "Cl–In–S": [119, 125]}, "centre's_charge_e": {"intrinsic": 0.9, "Bader": 1.48}, "dipole_moment_D": 2.68, "highest_filled_level_eV": -7.65, "orbital_gap_eV": 5.31, "zero_point_energy_kJ_per_mol": 108.0, "entropy_at_298_K_J_per_mol_K": 397, "strongest_harmonic_infrared_bands_[cm⁻¹,km/mol]": [[113, 10], [376, 66], [393, 66], [981, 10], [1469, 22]], "atoms_Å": "In 0.000 0.000 0.000; Cl -1.858 -1.316 -0.365; Cl -0.396 2.213 0.571; C 3.119 0.791 0.245; S 2.224 -0.742 -0.167; H 2.889 1.130 1.252; H 2.907 1.582 -0.471; H 4.176 0.535 0.189"}}], "notes_on_the_results": {"remarks": ["The dimer is bridged by 2 SMe."]}, "run_times": ["search over shapes, conformers and spins, with the learned potential OrbMol-v2, 2 runs (8 to 16 atoms): 45 to 183 s each on 4 vCPUs (AMD EPYC).", "PBE0-D3(BJ) relaxations and vibrations, in the DFT code (16 atoms): 1,913 s on 8 vCPUs (AMD EPYC).", "single points in four functionals, with PBE0's charges and bond orders, in the DFT code (16 atoms): 223 s on 8 vCPUs (AMD EPYC).", "PBE0-D3(BJ) relaxations and vibrations, in the DFT code (8 atoms): 387 s on 4 vCPUs (AMD EPYC).", "single points in four functionals, with PBE0's charges and bond orders, in the DFT code (8 atoms): 107 s on 4 vCPUs (AMD EPYC).", "PBE0 single points without and with spin–orbit coupling, in the DFT code (16 atoms): 37 s on 8 vCPUs (AMD EPYC).", "CCSD(T) in a triple-zeta basis, and MP2 in a quadruple-zeta one, in the DFT code (16 atoms): 27 s on one H200.", "PBE0 single points without and with spin–orbit coupling, in the DFT code (8 atoms): 16 s on 4 vCPUs (AMD EPYC).", "CCSD(T) in a triple-zeta basis, and MP2 in a quadruple-zeta one, in the DFT code (8 atoms): 29 s on 16 vCPUs (AMD EPYC)."]}